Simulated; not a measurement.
{"formula": "Y5AgAl2", "space_group": "I4/mcm", "property": "optical response and colour of a metal", "method": {"name": "r²SCAN", "program": "dft", "known_error": "In our tests on 21 metals, its reflectance near 633 nm missed the measured one by 4 percentage points in the median, but by 19 to 28 in copper, TiN and AuAl₂, and in an earlier test by 38 in VN."}, "notes": ["The spectrum is that of independent particles, without local fields or spin–orbit coupling. The free electrons' damping isn't calculated, but taken as 0.1 eV. The transitions between bands are smeared by 0.1 eV, and their lifetimes, which would smooth peaks and dips, are left out.", "A reflectance is a flat surface's at normal incidence, and the colour is that of its mirror reflection in daylight. They and ε are means over polarisations. The film is free-standing and has that mean ε, and the sunlight is AM1.5G. The sphere is far smaller than the wavelength, and a value for a range is a mean over photon energy.", "The lowest plasmon is taken as the first energy at which ε₁ rises through zero with an ε₂ under 2, or under 5 if that zero is sharp. The strongest peak of energy loss can lie far higher. Over 8 eV ε₁ often grazes zero, so the plasmon can be many eV wide, and another zero could have counted. Its energy hasn't been tested against measurement."], "structure": {"cell": {"a": 7.676, "c": 14.759}, "sites": [["Y", "4c", 0, 0, 0], ["Y", "16l", 0.1692, 0.6692, 0.1473], ["Ag", "4a", 0, 0, 0.25], ["Al", "8h", 0.3791, 0.8791, 0]], "relaxed_in": "r²SCAN", "starting_structure": "a calculated one from the Alexandria database"}, "values": {"unscreened_plasma_energy_of_free_electrons_eV": 1.51, "least_unscreened_plasma_energy_over_polarisations_eV": 1.41, "polarisation_of_plasmon_and_onset": "none, as they are those of the mean ε", "lowest_plasmon_eV": 12.45, "interband_onset_eV": null, "reflectance_percent": {"450 nm": 41, "550 nm": 52, "633 nm": 65, "650 nm": 65}, "permittivity_at_633_nm": {"ε1": -8.2, "ε2": 9.9}, "interband_ε2": {"0.5 eV": 92, "0.75 eV": 48, "1 eV": 39, "1.25 eV": 33, "1.5 eV": 22, "2 eV": 9.2, "3 eV": 5.6, "5 eV": 5.6}, "plasmonic_quality_−ε1/ε2_at_633_nm": 0.84, "colour_CIELAB": {"L*": 79, "a*": 5, "b*": 14, "C*": 15}, "sunlight_absorbed_by_an_opaque_piece_percent": 40, "daylight_through_a_10_nm_film_percent": 45, "width_of_hyperbolic_range_eV": 0.0, "absorption_of_a_small_sphere_in_water_um2_per_um3": {"400 to 700 nm": 33, "700 to 1350 nm": 5.0}, "mean_interband_ε2_from_800_to_2500_nm": 42}, "ground_state": {"method": "r²SCAN", "program": "dft", "energy_above_hull_meV_per_atom": 34, "magnetic_order": "none"}, "notes_on_the_results": {"notes": ["The free electrons' plasma energy is 1.51 eV (1.6 across c and 1.4 along c). The mean ε₁ first rises through zero at 3.09 eV, but with an ε₂ of 5.5 that is too damped to count as a plasmon. The lowest zero that is sharp, or has little loss, is the plasmon at 12.45 eV.", "Up to 8 eV, the mean ε₂ of the transitions between bands has local peaks of 6.9 at 4.2 eV and 6.9 at 5.7 eV. It is already over 1 at 0.3 eV, the lowest energy that is looked at, so no onset is given. A clear window, in which it stays under 1 just above the plasmon, is looked for only where the plasmon lies under 5 eV.", "At 633 nm, by axis, ε is −9.4 + 8.9i across c and −5.8 + 12i along c. Depending on the polarisation, it reflects 68% across c and 57% along c, a contrast of 11 points.", "The absorption of a small sphere of it in water has no strong, clear peak between 0.5 and 5 eV. The sphere's plasmon needs ε₁ near −3.5 and a small ε₂.", "From 4.31 eV to 5.74 eV, ε₁ is negative for one polarisation and positive for another, and that is the widest of several such stretches. But to count as hyperbolic it has to be larger in size than ε₂ in both, and no such range is 0.05 eV wide. Within that stretch it comes nearest at 5.40 eV, where ε is 1.5 + 6.5i across c and −1.8 + 6.0i along c."]}, "run_times": {"this_property": ["r²SCAN single point with independent-particle optics (16 atoms, 147 k-points, 250 bands, k·p interpolation between the k-points): 4.3 min on 4 vCPUs (Intel Xeon)."]}}